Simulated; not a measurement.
{"formula": "YInF6", "space_group": "Fm-3m", "property": "point defect", "of": {"defect": "In on Y's site"}, "method": {"name": "r²SCAN supercell at one k-point, searched from several starting structures in PBEsol, corrected for its size, and set against HSE06's band edges", "program": "VASP 6.6.1, with our DFT code for the band edges and the permittivity, and pydefect 0.10.1 for the correction"}, "notes": ["The remaining notes are on the crystal's structure and ground state.", "The gap of a halide in r²SCAN is typically 25 to 35% too narrow, by our tests."], "caution": "Some of these results are doubtful; see the notes after them.", "structure": {"cell": {"a": 8.488}, "sites": [["Y", "4a", 0, 0, 0], ["In", "4b", 0.5, 0.5, 0.5], ["F", "24e", 0.2558, 0, 0]], "relaxed_in": "r²SCAN", "starting_structure": "a calculated one from the Alexandria database"}, "values": {"host_band_gap_eV": 8.29, "stable_charges": [0, -1], "transition_levels": [{"charges": "0/-1", "above_valence_band_eV": 7.71, "below_conduction_band_eV": 0.58}], "formation_energy_with_fermi_level_at_valence_band_top_eV": {"0": -0.09, "-1": 7.63, "-2": 15.98}, "formation_energy_with_fermi_level_in_mid_gap_eV": -0.09, "growth_for_these_energies": {"favours_the_defect": "most", "chemical_potentials_from_elements_at_0_K_eV": {"In": -7.95, "Y": -14.67}, "in_equilibrium_with": ["the phases into which the crystal would decompose, in its place", "solid InF₃ from the Materials Project", "solid YF₃ from the Materials Project"]}, "unpaired_electrons": {"0": 0, "-1": 1}}, "ground_state": {"method": "r²SCAN", "program": "our DFT code", "energy_above_hull_meV_per_atom": 53, "magnetic_order": "none"}, "notes_on_the_results": {"notes": ["Charges from +2 to −2 were calculated, in a supercell of 48 atoms whose images lie 10.4 Å apart. There, at one mean-value k-point, away from Γ, VASP relaxed 16 defect structures with PBEsol, and then, with r²SCAN, the best at each charge that the defect held. A relaxation stops, often at its first step in the second functional, once it is predicted to gain under 4 meV more in the first or 8 meV in the second, and that gain is counted. One that runs out of steps may have up to 50 meV left. The size correction (after Kumagai and Oba) uses a static permittivity of 5.5.", "Aligned by the mean electrostatic potential, HSE06's valence-band top lies 1.10 eV below r²SCAN's, and its conduction-band bottom 0.31 eV above r²SCAN's, whose gap is 6.89 eV with the supercell's settings. Unless it is said below, a deep level stays put while those edges move, so its depth changes by that edge's shift.", "At a charge of 0, it has 6 F at 2.09 Å, where Y had 6 F at 2.17 Å. At a charge of −1, with one unpaired electron and 45% of the atoms' spin on one In, it has 6 F at 2.18 Å, where Y had 6 F at 2.17 Å. At a charge of +1 the defect has the localised hole. 95% of its orbital is on one F. The F's 2 bonds to In, of 2.10 Å, lengthen by 0.25 Å.", "These energies put the crystal 53 meV per atom above its competing phases of other formulas, so it is taken as level with them, which narrows the chemical potentials' range or fixes them.", "The following capture's numbers are only for information, and aren't settled, since the energy of one of its two charges isn't. At a charge of +1 the defect can capture an electron from the conduction-band bottom, which frees 6.46 eV. The atoms then move, by 4.3 amu^½ Å in mass-weighted distance, and give 2.03 eV to phonons, so the emission peaks at 4.43 eV. Of that relaxation, 0.64 eV is the correction for the cell's size, mostly for the ions' polarisation beyond it. The motion and its forces are only those within the cell. By the forces that set off that motion, the phonons' mean energy is 34 meV, and so the Huang–Rhys factor is 59. That makes the band 0.62 eV wide at half its height in the cold, and 0.82 eV at 300 K. The two states' parabolas cross 2.4 eV up, which is the classical barrier to capture without light. Any error in HSE06's gap passes into these energies.", "At a charge of −2 at least one starting structure didn't settle, or rearranged the whole cell, and is left out.", "A hole traps itself beside it by 1.83 eV, and in the perfect crystal by 1.83 eV, so the defect hardly binds it, and the energy and levels at a charge of +1 aren't counted.", "These numbers aren't settled, and are only for information. With the Fermi level at the valence-band top, the formation energy came out at −0.77 eV at a charge of +2 and −1.92 eV at +1. A localised carrier's energy is from an orbital of the distorted cell without it, and moves with its band edge from r²SCAN to HSE06. Counted from the valence-band top, the runs put the level (+1/0) at 1.83 eV.", "F₂ is taken as no richer than at 1000 K and 1 bar, and all else is at 0 K. With the Fermi level less than 0.67 eV below the conduction-band bottom its energy is below zero, so it would form until it had pushed the Fermi level back. No growth is in equilibrium with so unstable a crystal. Its own atoms' chemical potentials are on average 0.05 eV higher than those that are used, and one element's may be many times that, which would shift the formation energies, but not the levels. When neutral it costs about nothing, so it mixes freely with the host.", "By this method, the last electron at a charge of −1 is bound hardly more deeply, if at all, than one that traps itself in the perfect crystal, which gains 0.92 eV with its self-interaction avoided. So it may belong or pass to the host, and that charge may not be stable. An electron that might trap itself beside it wasn't sought. Only the nearest neighbours are listed, so longer bonds may be left out. HSE06 often makes so wide a gap too narrow, by a few tenths of an eV or, in the widest, by over 2 eV, so levels may lie further from one edge or both than is given, and one just inside the true gap may be missed. The edges' error also passes into the formation energies of charged states, and of those with a shallow or localised carrier."], "on_the_method": {"known_error": "This sort of defect wasn't checked systematically, but donors' levels deeper than 0.1 eV were 0.4 eV from measured ones on average, and anion vacancies' 0.6 eV; formation energies were 0.5 eV off for Schottky and Frenkel pairs, nearly all in halides, and a like calculation of neutral oxygen vacancies was 0.8 eV off."}}, "run_times": {"this_property": ["Our DFT code, r²SCAN single point (8 atoms, 4×4×4 k-mesh): 7 s on 4 vCPUs (Intel Xeon).", "Our DFT code, HSE06 single point (8 atoms, 3×3×3 k-mesh): 4 s on 16 vCPUs (AMD EPYC).", "Our DFT code, r²SCAN single point with band energies (8 atoms, 5×5×5 k-mesh, bands at 4 k-points): 8 s on 4 vCPUs (Intel Xeon).", "Our DFT code, r²SCAN DFPT Γ-point phonons, permittivity and Born charges with their ground state (8 atoms, 4×4×4 k-mesh, further k-points of its own for the field's response): 26 s on 4 vCPUs (AMD EPYC).", "pydefect, finite-size charge corrections, 19 runs: 2 to 3 s each on 4 vCPUs (Intel Xeon), summing to 40 s.", "Its runs, timed or not, include those on the perfect crystal, and any on an element, but not those behind its hull of competing phases."]}}